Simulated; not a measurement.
{"formula": "Zr2NbS6", "space_group": "C2/m", "property": "plasma frequency and Fermi velocity", "method": {"name": "r²SCAN+rVV10", "program": "The DFT code and BoltzTraP2 26.3.1", "known_error": "In our tests on 28 metals, its plasma frequencies missed the measured ones by 13% in the median and were mostly too high, most of all in the magnets Fe and FeSn, at 1.7 and 2.6 times the measured."}, "notes": ["BoltzTraP2 interpolated the bands from 2964 irreducible k-points. The sums over the Fermi surface are at 300 K, without spin–orbit coupling. The plasma frequency is Drude's, unscreened. All electrons are taken to have one mean free path λ, which isn't calculated. Correlations that make electrons heavier are left out.", "These are the figures of the magnetic order that is given, and can change much with that order."], "caution": "The crystal's structure or ground state is in some doubt; see the notes after the results.", "structure": {"cell": {"a": 13.313, "b": 3.559, "c": 8.521, "beta": 105.58}, "sites": [["Zr", "4i", 0.3342, 0, 0.6708], ["Nb", "2a", 0, 0, 0], ["S", "4i", 0.0232, 0, 0.2985], ["S", "4i", 0.3064, 0, 0.36], ["S", "4i", 0.3652, 0, 0.9804]], "relaxed_in": "r²SCAN+rVV10", "starting_structure": "a calculated one from the Alexandria database"}, "values": {"plasma_frequency_eV": 2.18, "rms_fermi_velocity_1e5_m_per_s": 3.51, "resistivity_times_mean_free_path_1e-16_ohm_m2": 39.1, "lowest_plasma_frequency_eV": 0.72, "highest_plasma_frequency_eV": 3.24, "resistivity_times_mean_free_path_along_best_axis_1e-16_ohm_m2": 19.6, "resistivity_times_mean_free_path_along_worst_axis_1e-16_ohm_m2": 257}, "ground_state": {"method": "r²SCAN+rVV10", "program": "dft", "energy_above_hull_meV_per_atom": 53, "magnetic_order": "antiferromagnetic", "kind_of_order_is_decided_in_this_method": false}, "notes_on_the_results": {"notes": ["The plasma frequency is 3.24 eV along b, 1.79 at 24° from the normal to the ab plane and 0.72 at 4° from [10−1], with a root mean square of 2.18. On their own k-mesh, these sums have 0.32 states per eV and atom at the Fermi level.", "The resistivity times λ is 19.6 × 10⁻¹⁶ Ω m² along b, 46.2 at 24° from the normal to the ab plane and 257 at 4° from [10−1], with a harmonic mean of 39.1.", "The remaining notes are on the crystal's structure and ground state.", "The magnetic order is undecided, since the lowest states are too close to rank with confidence. Only some starts reach its moments, and DFT often gives such a metal moments that the real one lacks, so this one's may not be real."]}, "run_times": {"this_property": ["r²SCAN+rVV10 single point with band energies, 14 runs (18 atoms, 240 k-points, spin-polarised): from 34 s (bands at 64 k-points) to 82 s (bands at 593 k-points) on 16 vCPUs (AMD EPYC), summing to 16 min.", "BoltzTraP2, band interpolation and Boltzmann transport, 5 runs (18 atoms, 10 bands): from 3 s (64 irreducible k-points) to 41 s (2,964 irreducible k-points) on 4 vCPUs (Intel Xeon), summing to 61 s.", "Together these used 4.3 vCPU-hours."]}}